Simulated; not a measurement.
{"formula": "Cs5IrO6", "space_group": "C2/m", "property": "plasma frequency and Fermi velocity", "method": {"name": "r²SCAN", "program": "The DFT code and BoltzTraP2 26.3.1", "known_error": "In our tests on 28 metals, its plasma frequencies missed the measured ones by 13% in the median and were mostly too high, most of all in the magnets Fe and FeSn, at 1.7 and 2.6 times the measured."}, "notes": ["BoltzTraP2 interpolated the bands from 644 irreducible k-points. The sums over the Fermi surface are at 300 K, without spin–orbit coupling. The plasma frequency is Drude's, unscreened. All electrons are taken to have one mean free path λ, which isn't calculated. Correlations that make electrons heavier are left out.", "These are the figures of the magnetic order that is given, and can change much with that order.", "The remaining notes are on the crystal's structure and ground state.", "Without a U, r²SCAN can turn an insulating oxide or halide with moments into a metal.", "The magnetic orders were compared without spin–orbit coupling, which is strong on Ir, and can change which is lowest.", "r²SCAN can give a metal moments that are too large, or that the real one lacks, and can choose the wrong order."], "caution": "The crystal's structure or ground state is in some doubt; see the notes after the results.", "values": {"plasma_frequency_eV": 0.77, "rms_fermi_velocity_1e5_m_per_s": 1.02, "resistivity_times_mean_free_path_1e-16_ohm_m2": 97.6, "lowest_plasma_frequency_eV": 0.37, "highest_plasma_frequency_eV": 1.14, "resistivity_times_mean_free_path_along_best_axis_1e-16_ohm_m2": 50.6, "resistivity_times_mean_free_path_along_worst_axis_1e-16_ohm_m2": 304, "spin_polarisation_of_current_percent": 100}, "structure": {"cell": {"a": 6.99, "b": 12.01, "c": 6.738, "beta": 111.21}, "sites": [["Cs", "2a", 0, 0, 0], ["Cs", "4g", 0, 0.3371, 0], ["Cs", "4h", 0, 0.1684, 0.5], ["Ir", "2d", 0, 0.5, 0.5], ["O", "4i", 0.3343, 0, 0.6794], ["O", "8j", 0.1731, 0.3876, 0.6772]], "relaxed_in": "r²SCAN", "starting_structure": "a calculated one from the Alexandria database"}, "ground_state": {"method": "r²SCAN", "program": "dft", "energy_above_hull_meV_per_atom": 17, "magnetic_order": "ferromagnetic", "kind_of_order_is_decided_in_this_method": false}, "notes_on_the_results": {"notes": ["The plasma frequency is 1.14 eV along [101], 0.57 at 2° from [10−1] and 0.37 along b, with a root mean square of 0.77.", "The resistivity times λ is 50.6 × 10⁻¹⁶ Ω m² at 2° from [101], 130 along [10−1] and 304 along b, with a harmonic mean of 97.6.", "The mean plasma frequency is 0.77 eV for the majority spin and 0.00 eV for the minority spin, which add in squares. In these sums the two spins have 0.47 and 0.00 states per eV and atom. With one relaxation time, the current's spin polarisation is 100%, in favour of the majority spin.", "The remaining notes are on the crystal's structure and ground state.", "The magnetic order is undecided, since the lowest states are too close to rank with confidence."]}, "run_times": {"this_property": ["r²SCAN single point with band energies, 5 runs (12 atoms, 384 k-points, spin-polarised): from 46 s (bands at 320 k-points) to 2.1 min (bands at 644 k-points) on 16 vCPUs (Intel Xeon), summing to 6.1 min.", "BoltzTraP2, band interpolation and Boltzmann transport, 3 runs (12 atoms, 4 bands): from 3 s (94 irreducible k-points) to 5 s (644 irreducible k-points) on 4 vCPUs (AMD EPYC), summing to 11 s.", "Together these used 98 vCPU-minutes."]}}